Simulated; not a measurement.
{"formula": "AgNb(PO4)2", "space_group": "C2/m", "property": "Bader charges", "method": {"name": "r²SCAN, with Bader's analysis of the density", "program": "our DFT code", "known_error": "In our tests on over 100 crystals, our DFT code's and VASP's mean charges of an element differed by 0.01 e in the median, and by about 0.3 e at most, in perchlorates, where our DFT code's match a calculation with all the electrons."}, "notes": ["A Bader charge is not an oxidation state: in a salt it's usually smaller, and in an alloy it also counts how the atoms share the space.", "Our own script averages the atoms' charges, and gives any maximum of the density on a bond between two like atoms of a non-metal or metalloid to those atoms.", "The remaining notes are on the crystal's structure and ground state.", "r²SCAN puts Cu's and Ag's filled d levels too high, so such a compound's gap is typically 0.8 to 1.5 eV too narrow, and can close."], "structure": {"cell": {"a": 8.635, "b": 5.275, "c": 8.038, "beta": 98.95}, "sites": [["Ag", "2a", 0, 0, 0], ["Nb", "2c", 0, 0, 0.5], ["P", "4i", 0.3177, 0, 0.2892], ["O", "4i", 0.1997, 0, 0.4176], ["O", "4i", 0.2401, 0, 0.1112], ["O", "8j", 0.076, 0.2647, 0.6672]], "relaxed_in": "r²SCAN", "starting_structure": "a calculated one from the Alexandria database"}, "values": {"mean_charges_e": {"Ag": 0.74, "Nb": 3.02, "P": 3.9, "O": -1.44}, "mean_basin_volumes_Å3": {"Ag": 25.4, "Nb": 8.8, "P": 2.9, "O": 16.1}}, "ground_state": {"method": "r²SCAN", "program": "our DFT code", "energy_above_hull_meV_per_atom": 16, "magnetic_order": "none"}, "notes_on_the_results": {"notes": ["The basins leave out 7% of the cell, where the density is under 0.001 electrons per bohr³."]}, "run_times": {"this_property": ["Our DFT code, r²SCAN single point with Bader charges (12 atoms, 240 k-points): 31 s on 4 vCPUs (AMD EPYC)."]}}